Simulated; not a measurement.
{"formula": "ScB12", "space_group": "Fm-3m", "property": "barrier to an atom's migration", "of": {"atom": "B", "mechanism": "interstitial", "path": "the easiest"}, "method": {"name": "a search for hops in the learned potential PET-MAD, which gave no path to be calculated in r²SCAN", "program": "UPET 0.3.1 and ASE 3.30", "known_error": "For self-interstitials in our tests, plain r²SCAN was within 0.06 eV of the measured barrier in four pure metals, and 0.8 eV above it in platinum."}, "notes": ["Within one search, any second potential only recalculates the energies, with no atom moved, and its figures aren't given here."], "structure": {"cell": {"a": 7.4}, "sites": [["Sc", "4a", 0, 0, 0], ["B", "48i", 0.5, 0.1693, 0.1693]], "relaxed_in": "r²SCAN", "starting_structure": "a measured one from the Crystallography Open Database"}, "values": {"barrier_eV": null}, "ground_state": {"method": "r²SCAN", "program": "dft", "energy_above_hull_meV_per_atom": 0, "magnetic_order": "none"}, "notes_on_the_results": {"notes": ["No barrier is given, since the perfect crystal is unstable in the learned potential PET-MAD: relaxed from small random shifts, its atoms end up to 0.2 Å from their sites, and its energy falls by 13 meV per atom, which is too far for the search to follow hops between those sites. That rests on structures that the potential relaxed and DFT didn't."]}, "run_times": {"this_property": ["The learned potential PET-MAD, relaxations and nudged elastic bands for an interstitial's hops, unfinished (105 atoms): 24 s on 16 vCPUs (Intel Xeon)."]}}